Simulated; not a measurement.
{"title": "A matched pair for the selective deposition of ZrO₂: ZrCp(NMe₂)₃, with no inhibitor, on TiN(100) and on HfO₂", "precursor": "ZrCp(NMe₂)₃ [(cyclopentadienyl)tris(dimethylamido)zirconium]", "series": ["Selective deposition: each precursor, with no inhibitor, on two surfaces. The first is bare TiN(100), and the second is amorphous HfO₂ with 6.7 OH per nm²"], "method": "Plane-wave PAW DFT, on periodic slabs. Learned potentials quenched any glass and proposed the poses and paths, and r²SCAN+rVV10 refined the lowest, so it gives the structures, bond lengths and charges. The other functionals' energies are single points on those structures, with hybrids only where the slab has a gap. A lower pose or path may exist, and only a few sorts of first reaction were searched.", "known_errors": "Such calculations failed our test of whether they predict a measured selectivity. A kinetic rule, which we fixed beforehand, turned their energies into a call of growth on one surface, on the other, or with no selectivity. It was right for 22 of 50 published cases (44%), where always saying “no selectivity” is right for 25. Of the 25 selective cases it got 6 and had 3 backwards, and it called 9 of the other 25 selective. Where all the functionals agreed it was right for 19 of 38. On 24 further cases it got 11, as does that same guess. This tests the slabs, the energies and that rule together, and says nothing of any one energy's accuracy. The simpler comparisons of rates that are given here weren't tested themselves, and neither they nor the methods' agreement should be read as a forecast of whether or where a film grows. Each surface is one small, ideal patch, which is taken to stay as it is. A rate is that of the most reactive site that was found, however scarce, so a face with few such sites can seem as reactive as one with many. Steps, grain boundaries, dirt, later reactions, the precursor's decomposition in the gas and the growth of nuclei are left out, so a ratio of first steps' rates isn't a film's selectivity. This method's transition states missed our check against measurements: r²SCAN+rVV10 put 18 of 19, mostly of small molecules on silicon and metals, lower against the gas than experiments do, and was off by 0.38 eV on average (76% of their mean size, or 3.7 decades in a rate at 250 °C), and rev-vdW-DF2 by 0.30 eV (59%). A second check judged r²SCAN+rVV10's mean errors by pass marks that we fixed beforehand. Its measurements are mostly of small molecules, and its desorptions mostly of weakly bound ones, near 200 K. The 55 free-energy barriers to desorption from metals were 22% off, mostly too high, which passes, but is no better than guessing one value for all (rev-vdW-DF2 was 30% off, mostly too low, and misses). Without Au and Ag r²SCAN+rVV10's error is 32%, which would miss. The 31 on bare oxides and graphite were 18% off, which passes (rev-vdW-DF2 was 29% off, and misses). The 20 prefactors of desorption were 1.5 decades off, mostly too high, which only just passes, but is no better than guessing one value for all. The 16 free-energy barriers to a first reaction on metals were 26% off, mostly too low, which misses (rev-vdW-DF2 was 26% off, mostly too low, and misses). The 14 free-energy barriers to a layer's decomposition on metals were 51% off, mostly too high, which misses, and is no better than guessing one value for all (rev-vdW-DF2 was 50% off, and misses). The worst was four times too high, in a perfect layer that left its fragments no free site, and 3 more layers gave no value. The 10 chances that a precursor reacts at a collision were 4.2 decades off, too high in 8, which misses, and is no better than guessing one value for all (rev-vdW-DF2 was 4.0 decades off, too high in 8, and misses). About half of those references are our estimates from the dose that saturates a face, whereas the calculation is for its best site. The 12 chances that H₂ or CH₄ reacts at a collision with a metal were 1.6 decades off, too high in 12, which passes (rev-vdW-DF2 was 1.0 decades off, too high in 10, and passes). The 43 full layers' densities were 27% off, which misses. On metals the outcome was right for 42 of 43 molecules that react on heating, and 18 of 27 that leave whole, which misses. Another 5 of its slowest cases hadn't ended. No rate was checked for a precursor of Mo, Ru or Hf, on a native oxide, or for any precursor on a layer. ", "definitions": "Energies are electronic ones, in eV, with no zero-point term. A binding energy, a top and a reaction energy count from the surface and the molecule apart, and are negative where they lie lower. A reaction's top is its highest saddle, or what stands in for one, and its products may lie higher still. Its barrier is that top above the whole molecule's bound state, as it's given. No barrier was searched between that state and the gas or a path's start, so the desorption barrier is taken as the binding's size. A reaction's values are those of the site where its path was followed, and its product may lie lower at another. A table of the fastest reaction's rates takes each method's own fastest at each temperature. A star marks what is bound to the surface, and ·H a molecule or ligand that has taken up a hydrogen.", "rates": {"about": "Rates are by transition-state theory, from each named method's energies on r²SCAN+rVV10's structures, with a value for each temperature. The spread is the range of the methods' logarithms. rev-vdW-DF2 and optB88-vdW are close kin, so their agreement shows little. Gases are ideal, with their translation, rigid rotation, symmetry number and spin. Calculated vibrations are r²SCAN+rVV10's harmonic ones, of the whole molecule and of the surface's light atoms that it engages. A small imaginary one counts as real, and any under 50 cm⁻¹ is raised to that. Estimated vibrations come from a rule of ours, which turns a gas's rigid motions into soft vibrations and is fitted to calculated ones, so their prefactors are only typical ones. On 919 calculated states, most of them outside that fit, it misses the free energy's thermal part by 12% on average (about 13-fold in a rate at 280 °C), and by far more with bulky ligands, so it's shifted to match a like calculated state where there is one. Every site is taken to cover 0.2 nm², to match the calculated one, to ignore its neighbours and to trap each molecule that strikes it while it's empty. Desorption follows from that by detailed balance. “At once” marks a constant over kT/h, about 10¹³ s⁻¹, where this theory fails and no spread is given. A reaction's rate is how fast an unreacted site is converted for good, if that were its only reaction. A product can fall back until its by-product leaves, or until a further step uses it up, which is assumed to take a second. Only the time that a site spends unreacted is counted, so a rate can exceed that step's. The rate includes the wait for a molecule, so it can't exceed the collisions, and methods that all reach that limit may still differ on the barrier. Tunnelling, other conformers and a weakly bound molecule's free gliding are left out, so the spread isn't the whole error. These are single steps on an ideal face, and not rates of growth.", "celsius": [150, 250, 350], "pressures_Pa": {"precursor": 10}}, "surfaces": {"TiN(100)": {"is": "bare TiN(100)", "work_function_eV": {"r²SCAN+rVV10": 2.79}}, "HfO₂": {"is": "amorphous HfO₂ with 6.7 OH per nm²", "note": "This is one patch of 1.2 nm² of one glass, whose sites differ from each other and from other patches'.", "slab's_band_edges_from_the_vacuum_eV": {"r²SCAN+rVV10": {"highest_filled": -5.69, "lowest_empty": -1.4}, "HSE06-D3(BJ)": {"highest_filled": -6.39, "lowest_empty": -1.07}}}}, "precursor_on_the_clean_surfaces": {"TiN(100)": {"cell": "1.16 nm², 104 atoms before the gas, 3×3 k-points and 510 eV", "doubts": ["Some of these results are doubtful; see the notes after them."], "whole_molecule": {"held_by": "1 bond between its Zr and the face's N and 3 bonds between its N and the face's Ti", "shortest_distances_Å": {"its Zr to the face's N": 2.37, "its N to the face's Ti": 2.25}, "its_most_stretched_bond": "Zr–N, by 13%", "bader_charge_of_the_bound_molecule_e": -0.39, "binding_energy_eV": {"r²SCAN+rVV10": -2.45, "rev-vdW-DF2": -1.95, "optB88-vdW": -2.25, "spread": "0.50 eV (20%)"}, "vibrations": "calculated", "desorption": {"log10_prefactor_per_second_at_250_C": 23.4, "log10_rate_constant_per_second": {"r²SCAN+rVV10": [-4.3, 1.0, 4.6], "rev-vdW-DF2": [1.7, 5.8, 8.6], "optB88-vdW": [-2.0, 2.9, 6.2], "spread": [6.0, 4.8, 4.0]}}}, "fastest_reaction_by_r²SCAN+rVV10_at_250_C": {"equation": "ZrCp(NMe₂)₃ → Zr(C₅H₅)(NMe₂)₂* + NMe₂*", "doubts": ["Some of these results are doubtful; see the notes after them."], "sort": "scission of its Zr–NMe₂ bond", "lengths_at_its_top_Å": {"Zr–N, parting": 3.66}, "bader_charge_of_the_gas's_atoms_at_its_end_e": -0.5, "barrier_eV": {"r²SCAN+rVV10": 0.81, "rev-vdW-DF2": 0.81, "optB88-vdW": 0.82, "spread": "0.01 eV (1%)"}, "top_eV": {"r²SCAN+rVV10": -1.64, "rev-vdW-DF2": -1.13, "optB88-vdW": -1.43, "spread": "0.51 eV (31%)"}, "reaction_energy_eV": {"r²SCAN+rVV10": -2.86, "rev-vdW-DF2": -2.38, "optB88-vdW": -2.7, "spread": "0.48 eV (17%)"}, "vibrations": "calculated", "log10_prefactor_per_second_at_250_C": 12.4, "notes_on_the_results": {"doubts": ["One of its bonds parts where no saddle was located, so its saddle is that of another stage.", "On its path the molecule comes near its periodic image, so the values include that contact."]}}, "other_reactions": [{"equation": "ZrCp(NMe₂)₃ → Zr(NMe₂)₃* + C₅H₅*", "doubts": ["Some of these results are doubtful; see the notes after them."], "r²SCAN+rVV10": {"top_eV": -1.26, "reaction_energy_eV": -2.18}, "notes_on_the_results": {"doubts": ["Its top is a constrained structure, and no saddle.", "At 250 °C its product mostly falls back.", "On its path the molecule comes near its periodic image, so the values include that contact."]}}, {"equation": "ZrCp(NMe₂)₃ → C₁₁H₂₂N₃Zr* + H*, by C–H scission, with the H going to the face's N", "doubts": ["Some of these results are doubtful; see the notes after them."], "r²SCAN+rVV10": {"top_eV": -1.19, "reaction_energy_eV": -1.41}, "notes_on_the_results": {"doubts": ["At 250 °C its product mostly falls back.", "On its path the molecule comes near its periodic image, so the values include that contact.", "Its reaction energy is that of a lower form of the product, to which no way was calculated."]}}], "notes_on_the_results": {"doubts": ["The bound molecule comes within 2.9 Å of its periodic image, so its energy includes that contact."]}}, "HfO₂": {"cell": "1.19 nm², 105 atoms before the gas, 1×1 k-points and 540 eV", "doubts": ["Some of these results are doubtful; see the notes after them."], "whole_molecule": {"held_by": "1 bond between its Zr and the face's O and 1 bond between its N and the face's Hf", "shortest_distances_Å": {"its Zr to the face's O": 2.15, "its N to the face's Hf": 2.33}, "its_most_stretched_bond": "Zr–N, by 14%", "bader_charge_of_the_bound_molecule_e": 0.03, "binding_energy_eV": {"r²SCAN+rVV10": -1.78, "rev-vdW-DF2": -1.45, "optB88-vdW": -1.75, "HSE06-D3(BJ)": -1.75, "ωB97M-V": -1.88, "spread": "0.43 eV (24%)"}, "vibrations": "calculated", "desorption": {"log10_prefactor_per_second_at_250_C": 22.4, "log10_rate_constant_per_second": {"r²SCAN+rVV10": [2.6, 6.4, 9.0], "rev-vdW-DF2": [6.6, 9.6, 11.6], "optB88-vdW": [2.9, 6.6, 9.2], "HSE06-D3(BJ)": [2.9, 6.6, 9.2], "ωB97M-V": [1.3, 5.4, 8.1], "spread": [5.3, 4.2, 3.5]}}}, "fastest_reaction_by_r²SCAN+rVV10_at_250_C": {"equation": "O–H* + ZrCp(NMe₂)₃ → O–Zr(C₅H₅)(NMe₂)₂* + HNMe₂", "doubts": ["Some of these results are doubtful; see the notes after them."], "sort": "exchange of its NMe₂ with the face's O–H", "reaction_energy_with_the_by_product_in_the_gas_eV": {"r²SCAN+rVV10": -1.15, "rev-vdW-DF2": -0.89, "optB88-vdW": -1.12, "HSE06-D3(BJ)": -1.24, "ωB97M-V": -1.19, "spread": "0.35 eV (30%)"}, "the_same_with_the_product_settled_to_a_lower_form_which_the_rates_do_not_use_eV": {"r²SCAN+rVV10": -2.0, "rev-vdW-DF2": -1.61, "optB88-vdW": -1.89, "HSE06-D3(BJ)": -2.1, "ωB97M-V": -2.15, "spread": "0.54 eV (27%)"}, "vibrations": "calculated", "notes_on_the_results": {"doubts": ["No barrier was found on the path to its product, so its rate is an upper limit."]}}, "other_reactions": [{"equation": "ZrCp(NMe₂)₃ → Zr(C₅H₅)(NMe₂)₂* + NMe₂*", "doubts": ["Some of these results are doubtful; see the notes after them."], "r²SCAN+rVV10": {"top_eV": -0.3, "reaction_energy_eV": -0.51}, "notes_on_the_results": {"doubts": ["At 250 °C its product mostly falls back.", "Another proposed path, which might be lower, came to nothing in DFT.", "Its saddle is very loose, or another motion's."]}}], "notes_on_the_results": {"doubts": ["The face has rearranged under the bound molecule, in that 1 of its Hf–O bonds parted. The binding includes that, and no barrier to it was searched for."]}}}, "comparison": {"about": "These are calculated steps on ideal slabs, and no forecast of whether or where a film grows, even where the methods agree. A rule that we built on such steps called 22 of 50 published cases of selective deposition rightly (44%), where always saying “no selectivity” gets 25. What follows comes from the same states as the rates above. The precursor's uptake is how often an empty site gains it for at least a second. Where the bound molecule stays that long, every collision is assumed to count, less any that a calculated saddle before that state turns back. Otherwise it's the collisions times the chance of its likeliest reaction that leaves its central atom there. It has a range where a product can fall back or carry that atom off, or where the whole molecule, if it ignored its neighbours, would fill most sites but leaves within a second, as the further step that uses that state up takes a second or no time. Where r²SCAN+rVV10 has a by-product leave within that second, its calculated exit is the further step, and gives no range.", "log10_of_the_precursor's_uptake_on_TiN(100)_over_that_on_HfO₂": {"r²SCAN+rVV10": [0.0, 0.0, -0.2], "rev-vdW-DF2": [0.0, -1.2, "-3.5 to -2.5"], "optB88-vdW": [0.0, 0.0, -1.2], "spread": [0.0, 1.2, 3.3]}, "at_250_C": "By r²SCAN+rVV10, on TiN(100) the precursor is taken up by reacting (ZrCp(NMe₂)₃ → Zr(C₅H₅)(NMe₂)₂* + NMe₂*), at about 10^4 s⁻¹. On TiN(100) part of that reaction's way has no calculated top, so the rate may be too high. On HfO₂ the precursor is taken up by reacting (O–H* + ZrCp(NMe₂)₃ → O–Zr(C₅H₅)(NMe₂)₂* + HNMe₂), at about 10^4 s⁻¹. On HfO₂ DFT didn't search for a barrier on the way to that path's start, so the rate may be too high. Its calculated uptake is within tenfold on the two by r²SCAN+rVV10 and optB88-vdW, but at least tenfold faster on HfO₂ by rev-vdW-DF2. It's over 1 s⁻¹ on both by all 3 methods."}, "run_times": {"about": "Measured hours of all the calculations that this pair draws on, most of which other records share. A card is a GPU.", "programs": ["dft", "dft", "PET-MAD-S 1.6.0", "simple-dftd3 1.7"], "r²SCAN+rVV10": {"core_hours": 1338.52}, "rev-vdW-DF2": {"core_hours": 38.35}, "optB88-vdW": {"core_hours": 63.53}, "HSE06-D3(BJ)": {"core_hours": 37.1, "card_hours": 0.01}, "ωB97M-V": {"core_hours": 115.66, "card_hours": 0.01}, "searches, and other runs": {"core_hours": 328.18, "card_hours": 0.19}}}